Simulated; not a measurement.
{"formula": "MnRh2Ir", "space_group": "I-4m2", "property": "magnetocrystalline anisotropy and orbital moments", "method": {"name": "r²SCAN with spin–orbit coupling, in the projected form, by second variation, summed by tetrahedra", "program": "dft", "known_error": "On 20 ferromagnetic metals in our tests, given their measured structures and orders, it had the measured easy direction for 16 and the anisotropy constant within a factor of two for 10, but another order can reverse its sign. r²SCAN has no unique form for spins that can tilt. On 60 random magnets with small cells, in the DFT code but with smearing, older PAW data and coarser k-meshes, the spin–orbit part in its multicollinear form, which we trust less, differed from the projected form's by a median of 21%, and had the other sign for 6. In the projected form, second variation came within 10% of self-consistent runs for 56 of the 58 of those that had both."}, "notes": ["With so heavy an element, second variation can be a third off a self-consistent result.", "The anisotropy is for 0 K, and includes the dipolar energy. We haven't tested the orbital moments against measurements.", "An element's sites are numbered as they come in the structure.", "The remaining notes are on the crystal's structure and ground state.", "r²SCAN can give a metal moments that are too large, or that the real one lacks, and can choose the wrong order."], "structure": {"cell": {"a": 3.805, "c": 7.627}, "sites": [["Mn", "2a", 0, 0, 0], ["Rh", "2b", 0, 0, 0.5], ["Rh", "2c", 0, 0.5, 0.25], ["Ir", "2d", 0, 0.5, 0.75]], "relaxed_in": "r²SCAN", "starting_structure": "a calculated one from the Alexandria database"}, "values": {"anisotropy_constant_MJ_per_m3": -2.67, "anisotropy_energy_meV_per_magnetic_atom": -0.92, "easy_plane_at_right_angles_to": "c", "direction_is_clear_of_the_k_point_error": true, "orbital_moments_μB": {"spins along c": {"Mn": 0.025, "Rh1": -0.016}, "spins along [110]": {"Mn": 0.044, "Rh1": -0.035}}}, "ground_state": {"method": "r²SCAN", "program": "dft", "energy_above_hull_meV_per_atom": 15, "magnetic_order": "antiferromagnetic"}, "notes_on_the_results": {"notes": ["In the calculated order, spins are parallel out to 3.81 Å, and opposed in all of the Mn–Mn pairs at 4.67 Å and in none at 5.38 Å. The real crystal's pattern can be another.", "Spin–orbit coupling is added to the collinear state by second variation. In r²SCAN the spin moments within atomic spheres are Mn ±3.70, Rh1 ±0.12 μB.", "The spins lie in the plane at right angles to c. Along c they cost 0.92 meV per magnetic atom more, so K = −2.67 MJ/m³, to within about 0.08 from the k-points and how they are summed.", "In meV per magnetic atom, the energy along [110] less that along c is made of −0.85 from spin–orbit coupling in second variation with smearing, +0.02 from removing the smearing and −0.09 from the dipolar fields between the atoms (without a sample's shape). Half the change in each element's spin–orbit energy is Mn +0.00, Rh −0.64, Ir −0.47. That splits what two elements cause together equally between them, and would add up to the first part if second order were exact.", "Orbital moments are means over a site's atoms, projected on orthogonalised (Löwdin) atomic orbitals, in second variation, and positive where parallel to the atom's spin.", "The dipolar part is summed over the spin density of the run without spin–orbit coupling. It leaves out each atom's field on itself, taking an atom to be all the points that lie nearest to it.", "In its projected form, r²SCAN sees the spin density only along the direction that is being tested, so a tilt of the spins away from that direction has no exchange field.", "The finest k-mesh has 11,664 points. The directions' energies are summed on it by tetrahedra, which have no smearing but converge more slowly with the k-mesh. The density, the spin and orbital moments and the elements' shares have a Gaussian smearing of 0.1 eV. The PAW data and the cutoff, of 627 eV, are the defaults of the DFT code."]}, "run_times": {"this_property": ["r²SCAN single point (8 atoms, 432 k-points, spin-polarised): 36 s on 4 vCPUs (Intel Xeon).", "NumPy and SciPy, dipolar sum over the spin density: 4 s on 4 vCPUs (Intel Xeon).", "r²SCAN single point with force-theorem magnetic anisotropy, continued from the converged state, 2 runs (8 atoms, 432 k-points, spin-polarised): 6.0 min (3,456-point k-mesh for the non-self-consistent bands) and 14 min (11,664-point k-mesh for the non-self-consistent bands) on 4 vCPUs (Intel Xeon).", "Together these used 81 vCPU-minutes."]}}